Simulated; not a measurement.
{"formula": "BaPbO3", "space_group": "Imma", "property": "Bader charges", "method": {"name": "r²SCAN, with Bader's analysis of the density", "program": "our DFT code", "known_error": "In our tests on over 100 crystals, our DFT code's and VASP's mean charges of an element differed by 0.01 e in the median, and by about 0.3 e at most, in perchlorates, where our DFT code's match a calculation with all the electrons."}, "notes": ["A Bader charge is not an oxidation state: in a salt it's usually smaller, and in an alloy it also counts how the atoms share the space.", "Our own script averages the atoms' charges, and gives any maximum of the density on a bond between two like atoms of a non-metal or metalloid to those atoms.", "The values leave out spin–orbit coupling."], "caution": "The crystal's structure or ground state is in some doubt; see the notes after the results.", "values": {"mean_charges_e": {"Ba": 1.6, "Pb": 2.12, "O": -1.24}, "mean_basin_volumes_Å3": {"Ba": 23.2, "Pb": 13.4, "O": 14.1}}, "structure": {"cell": {"a": 6.047, "b": 8.537, "c": 6.118}, "sites": [["Ba", "4e", 0, 0.25, 0.4953], ["Pb", "4a", 0, 0, 0], ["O", "4e", 0, 0.25, 0.9352], ["O", "8g", 0.25, 0.036, 0.25]], "relaxed_in": "r²SCAN", "starting_structure": "a measured one from the Crystallography Open Database"}, "ground_state": {"method": "r²SCAN", "program": "our DFT code", "energy_above_hull_meV_per_atom": 0, "magnetic_order": "none"}, "notes_on_the_results": {"notes": ["The remaining notes are on the crystal's structure and ground state.", "In r²SCAN, a gap as narrow as this crystal's is often half the real one, or less."]}, "run_times": {"this_property": ["Our DFT code, r²SCAN single point with Bader charges (10 atoms, 6×6×6 k-mesh): 12 s on 4 vCPUs (AMD EPYC)."]}}